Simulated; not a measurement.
{"formula": "BiInSe3", "space_group": "R3m", "property": "point defect", "of": {"defect": "interstitial Se"}, "method": {"name": "HSE06 supercell at one k-point, with the atoms held where r²SCAN+rVV10 left them after a search in PBEsol, and corrected for its size", "program": "VASP 6.6.1, with our DFT code for the band gap and the permittivities, and pydefect 0.10.1 for the correction", "known_error": "This sort of defect wasn't checked systematically, but donors' levels deeper than 0.1 eV were 0.3 eV from measured ones on average, and anion vacancies' 0.5 eV."}, "notes": ["Charges from 0 to −2 were calculated, in a supercell of 50 atoms whose images lie 10.7 Å apart. There, at one mean-value k-point, away from Γ, VASP relaxed ten defect structures with PBEsol, and then, with r²SCAN+rVV10, the best at each charge that the defect held. A relaxation stops, often at its first step in the second functional, once it is predicted to gain under 4 meV more in the first or 8 meV in the second, and that gain is counted. One that runs out of steps may have up to 50 meV left. The size correction (after Kumagai and Oba) uses a static permittivity of 13 to 53 by axis.", "Only its likeliest places were calculated, so a lower one may have been missed. Only the nearest neighbours are listed, so longer bonds may be left out.", "The remaining notes are on the crystal's structure and ground state.", "The ground state's two gaps alone don't show whether spin–orbit coupling has inverted the bands.", "Without spin–orbit coupling, the gap in r²SCAN+rVV10 of a compound of Pb, Bi or Po can be far wider than the real one, as it is in PbTe and Bi₂Te₃.", "With spin–orbit coupling a gap in r²SCAN+rVV10 is usually too narrow, unless the bands are inverted, so it needn't be nearer the real one than the gap without."], "caution": "Some of these results are doubtful; see the notes after them.", "structure": {"cell": {"a": 4.046, "c": 28.743}, "sites": [["Bi", "3a", 0, 0, 0], ["In", "3a", 0, 0, 0.2021], ["Se", "3a", 0, 0, 0.3886], ["Se", "3a", 0, 0, 0.5968], ["Se", "3a", 0, 0, 0.8232]], "relaxed_in": "r²SCAN+rVV10", "starting_structure": "a calculated one from the Materials Project"}, "values": {"host_band_gap_eV": 1.22, "stable_charges": [0], "further_charges_may_be_stable": true, "transition_levels": []}, "ground_state": {"method": "r²SCAN+rVV10", "program": "our DFT code", "energy_above_hull_meV_per_atom": 4, "magnetic_order": "none"}, "notes_on_the_results": {"notes": ["VASP then ran HSE06 on two of the defect's structures and on the perfect cell, with the atoms held. Those are the states that were stable in r²SCAN or might become so, and the hybrid hasn't tested any other charge. The valence-band top is the perfect cell's highest level, moved by r²SCAN's step from its k-point to the true top, and the gap of 1.2 eV is HSE06's by our DFT code. These values leave out spin–orbit coupling, which narrows the ground state's gap by 0.51 eV.", "The defect is neutral at every Fermi level, with no level found in the gap. No positive state was found to be stable in the gap. No negative state was found to be stable in the gap (though the crossing (0/−2) lies only 0.10 eV inside the conduction band).", "Counting from the valence-band top, the study from r²SCAN+rVV10's energies, in the same gap, has (0/−2) unsettled at 1.19 eV.", "At a charge of 0, it has 1 Se at 2.37 Å and 1 Bi at 2.72 Å, and one Se atom has moved 1.3 Å away from it.", "No run was made at a positive charge, since the search stops where PBEsol shows no level of the defect's own for more holes, so such a state isn't ruled out. Not every starting structure settled in the search for a distortion that traps a hole at a charge of −2, so a lower state at a charge of −1 may have been missed."]}, "run_times": {"this_property": ["Our DFT code, r²SCAN single point, 2 runs (5 atoms): 8 s (100 k-points) and 16 s (392 k-points) on 4 vCPUs (AMD EPYC).", "Our DFT code, r²SCAN single point with band energies, 3 runs (5 atoms): from 7 s (144 k-points, bands at 4 k-points) to 13 s (100 k-points, bands at 33 k-points) on 4 vCPUs (AMD EPYC), summing to 32 s.", "Our DFT code, HSE06 single point with band energies (5 atoms, 121 k-points, bands at 7 k-points): 2.3 min on 16 vCPUs (AMD EPYC).", "Our DFT code, r²SCAN DFPT Γ-point phonons, permittivity and Born charges with their ground state (5 atoms, 200 k-points, further k-points of its own for the field's response): 36 s on 16 vCPUs (AMD EPYC).", "pydefect, finite-size charge corrections, 6 runs: 2 s each on 4 vCPUs (AMD EPYC), summing to 12 s.", "Its runs, timed or not, include those on the perfect crystal, and the semilocal search for the defect's structures."]}}